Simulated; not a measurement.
{"formula": "Co4Ga", "space_group": "P-1", "property": "plasma frequency and Fermi velocity", "method": {"name": "r²SCAN", "program": "The DFT code and BoltzTraP2 26.3.1", "known_error": "In our tests on 28 metals, its plasma frequencies missed the measured ones by 13% in the median and were mostly too high, most of all in the magnets Fe and FeSn, at 1.7 and 2.6 times the measured."}, "notes": ["These are the figures of the magnetic order that is given, and can change much with that order.", "The remaining notes are on the crystal's structure and ground state.", "r²SCAN puts the magnetic metals Cr, Fe and Co too low in energy beside many of their compounds, so one that has been made can seem unstable, most of all where that element is among its competing phases.", "r²SCAN can give a metal moments that are too large, or that the real one lacks, and can choose the wrong order."], "caution": "Some of these results are doubtful; see the notes after them.", "values": {"plasma_frequency_eV": null, "rms_fermi_velocity_1e5_m_per_s": null, "resistivity_times_mean_free_path_1e-16_ohm_m2": null, "spin_polarisation_of_current_percent": null}, "structure": {"cell": {"a": 4.39, "b": 6.689, "c": 8.681, "alpha": 101.53, "beta": 98.73, "gamma": 109.93}, "sites": [["Co", "2i", 0.0007, 0.2479, 0.3766], ["Co", "2i", 0.0036, 0.7513, 0.1249], ["Co", "2i", 0.197, 0.1444, 0.6262], ["Co", "2i", 0.1982, 0.6453, 0.8782], ["Co", "2i", 0.3956, 0.5474, 0.624], ["Co", "2i", 0.4022, 0.051, 0.3762], ["Co", "2i", 0.4025, 0.0511, 0.8743], ["Co", "2i", 0.4106, 0.5557, 0.1229], ["Ga", "2i", 0.2018, 0.6509, 0.3733], ["Ga", "2i", 0.2082, 0.1589, 0.1297]], "relaxed_in": "r²SCAN", "starting_structure": "a calculated one from the Alexandria database"}, "ground_state": {"method": "r²SCAN", "program": "dft", "energy_above_hull_meV_per_atom": 52, "magnetic_order": "ferromagnetic", "kind_of_order_is_decided_in_this_method": false}, "notes_on_the_results": {"notes": ["The sums over the Fermi surface are at 300 K, without spin–orbit coupling. The plasma frequency is Drude's, unscreened. All electrons are taken to have one mean free path λ, which isn't calculated. Correlations that make electrons heavier are left out. The figures below failed a check, so they are only a guide, and aren't given as values.", "The plasma frequency is 5.53 eV at 9° from the normal to the bc plane, 5.24 at 2° from b and 4.73 at 13° from c, with a root mean square of 5.17. The root-mean-square velocity is 4.04 × 10⁵ m/s.", "The resistivity times λ is 10.9 × 10⁻¹⁶ Ω m² at 6° from a, 12.3 at 17° from the normal to the ac plane and 13.6 at 18° from c, with a harmonic mean of 12.2.", "The mean plasma frequency is 5.04 eV for the majority spin and 1.19 eV for the minority spin, which add in squares. In these sums the two spins have 0.15 and 0.57 states per eV and atom, with root-mean-square velocities of 8.65 and 1.04 × 10⁵ m/s. With one relaxation time, the current's spin polarisation is 89%, in favour of the majority spin.", "These figures fail our check of the slopes at some points, where the interpolated ones are about 11% too shallow.", "The remaining notes are on the crystal's structure and ground state.", "The search of magnetic orders also led to another form, with space group P2_1/c and 11.43 Å³ per atom, which is 43 meV per atom lower, and which the energy above the hull doesn't count.", "The magnetic order is undecided, since the lowest states are too close to rank with confidence."]}, "run_times": {"this_property": ["r²SCAN single point with band energies, 80 runs (20 atoms, 440 k-points, spin-polarised): from 1.9 min (bands at 224 k-points) to 3.5 min (bands at 231 k-points) on 16 vCPUs (AMD EPYC), summing to 3.5 h.", "BoltzTraP2, band interpolation and Boltzmann transport, 3 runs (20 atoms): from 25 s (24 bands, 193 irreducible k-points) to 54 s (26 bands, 1,388 irreducible k-points) on 4 vCPUs (AMD EPYC), summing to 1.9 min.", "BoltzTraP2, band interpolation and Boltzmann transport, 2 runs (20 atoms, 26 bands): 81 s (3,582 irreducible k-points) and 5.8 min (10,517 irreducible k-points) on 32 vCPUs (AMD EPYC).", "Together these used 61 vCPU-hours."]}}